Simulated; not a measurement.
{"formula": "TbSF", "space_group": "P4/nmm", "property": "self-trapping of a carrier as a small polaron", "of": {"carrier": "electron"}, "method": {"name": "r²SCAN supercell at one k-point, searched from several distortions in PBEsol, with the carrier's self-interaction avoided by taking its energy from an orbital of the distorted, neutral cell and its forces from a run with a twentieth of it", "program": "VASP 6.6.1, with our DFT code for the permittivities", "known_error": "In 34 cases in oxides and halides, of which only three were free holes, it agreed with measurement on whether a carrier traps itself."}, "notes": ["A starting distortion around a single atom was calculated for Tb, and for no other element. The 4f shell of Tb is frozen, so the electron can't go into it here. If it does in the real crystal, it is trapped more deeply.", "The remaining notes are on the crystal's structure and ground state.", "Tb is calculated as trivalent, with its 4f electrons held in the core, so their moment and levels are left out. Its PAW file is pslibrary's, regenerated with an added f projector that was set by agreement with VASP.", "Tb's filled 4f level can really lie above the anions' bands, and narrow the gap greatly.", "The gap in r²SCAN is typically 20 to 30% too narrow, by our tests."], "structure": {"origin_choice": 2, "cell": {"a": 3.791, "c": 6.813}, "sites": [["Tb", "2c", 0.25, 0.25, 0.2265], ["S", "2c", 0.25, 0.25, 0.6459], ["F", "2a", 0.75, 0.25, 0]], "relaxed_in": "r²SCAN", "starting_structure": "a measured one from the Crystallography Open Database"}, "values": {"trapping_energy_eV": 0.0}, "ground_state": {"method": "r²SCAN", "program": "our DFT code", "energy_above_hull_meV_per_atom": 0, "magnetic_order_without_4f_moments": "none"}, "notes_on_the_results": {"notes": ["The supercell has 48 atoms, and its images lie 10.2 Å apart. In that cell, at one mean-value k-point, away from Γ, VASP relaxed two starting distortions with PBEsol, in which none bound the electron, and then the likeliest of them with r²SCAN. In r²SCAN, at that k-point, the undistorted cell's lowest empty orbital is 92% on Tb, counting only what lies within spheres about the atoms, which would miss much of it if it is s-like.", "No self-trapped electron was found. From the likeliest starting structure it spread too far to count as localised in both functionals, even when the forces that it exerts on the atoms were artificially increased. So the trapping energy is given as 0. A large polaron, wider than the cell, isn't ruled out."]}, "run_times": {"this_property": ["Our DFT code, r²SCAN single point (6 atoms, 100 k-points): 4 s on 4 vCPUs (AMD EPYC).", "Our DFT code, r²SCAN DFPT Γ-point phonons, permittivity and Born charges with their ground state (6 atoms, 150 k-points, 600-point k-mesh for the field's response in a reduced basis, 1,568-point k-mesh for the sum of the electric susceptibility): 98 s on 4 vCPUs (AMD EPYC).", "pydefect, finite-size charge corrections: 4 s on 4 vCPUs (Intel Xeon)."]}}